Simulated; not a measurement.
{"material": "amorphous SiO₂/largely crystalline HfO₂ with an oxide layer of Tb, at 10.9×10¹⁴ cations/cm²", "family": "thinner and thicker dipole layers between amorphous silica and largely crystalline hafnia", "design": {"dopant": "Tb", "codopant": null, "share": 50, "cations": 12}, "added_cations_1e14_per_cm2": {"Tb": 10.88}, "method": "Learned potentials made this structure. NEP89 quenched the two films, and PET-MAD relaxed them, and then, with every mass set to 25 u, melted the middle of the stack at 5000 K, held it at 3200 K for 4.5 ps, cooled it to 1400 K in 9 ps and then to 100 K, and relaxed it. r²SCAN in our DFT code at 500 eV (PAW, Γ point, dipole correction) then relaxed it for up to 12 steps, towards 0.12 eV/Å. Atoms tagged 0 stayed where the potentials put them, and those tagged 2 moved as one body. The undoped stacks' and crystalline oxides' values were calculated beforehand in our DFT code, with the same PAW files. A threshold shift is the vacuum step of a blank, which is the same stack with a layer of HfO₂, less this stack's. The learned potential is poor for open 4f shells, so it melted Y in place of Tb, and only the DFT relaxation tells the two apart. There Tb is trivalent, with its 4f electrons held in the core, so their levels are left out of the gap. The blank's layer has as many cations as this one. What HSE06 adds to the blank is taken from a blank with eight. No cell was tested for whether bonds still join the silica to the hafnia.", "check_against_measurements": "At this dose the method failed its check. With La, Al and Y, mean shifts from the blank were 0.37 V off, where predicting no shift gives 0.29, though the three came out in the measured order. From the stack with no layer, which wasn't the check's zero, they were 0.20 V off. The measured values were interpolated or scaled from other doses, and the other elements and quantities are unchecked at this one. No measured shift was compared for Tb.", "limits": "There is no silicon channel, gate metal or fixed charge, and the layer was put at the interface by hand. The potentials have no explicit long-range electrostatics. PET-MAD's energies favour large dipoles more than r²SCAN's do, so it probably exaggerates differences between layers. The slab's free faces can set its gap. The melt's height is fixed by an assumed volume for each oxide, which the added thickness mostly repeats.", "note": "This is one small glass. Its step scatters from glass to glass by 0.6 to 1.2 V, depending on the layer, so only the mean of many is a prediction. A state's shares are as our DFT code divides it among the atoms, and another division would give other shares.", "caution": "Some of these results are doubtful; see the notes after them.", "zero_of_the_shifts": "The blank only adds HfO₂ to HfO₂, which should shift nothing, yet its vacuum step lies 0.41 ± 0.05 V from that of the stack with no layer, for an unknown cause. So the zero of these shifts is unsure by about that much, and those from the blank were mostly more negative than the measured ones.", "threshold_shift_of_all_cells_V": {"mean": -0.633, "standard_error": 0.089, "cells": 128, "mean_from_the_stack_with_no_layer": -0.223}, "r2SCAN": {"vacuum_step_hafnia_less_silica_eV": -1.824, "slab_gap_eV": 3.612, "highest_filled_state_shares": {"O": 0.94, "Si": 0.01, "Hf": 0.0, "Tb": 0.05}, "lowest_empty_state_shares": {"O": 0.39, "Si": 0.0, "Hf": 0.61, "Tb": 0.0}, "threshold_shift_V": 0.081, "largest_force_left_eV_per_angstrom": 0.491, "dopants": {"Tb": {"effective_coordination_number": 5.18, "oxygen_bond_angstrom": 2.275, "share_of_its_oxygens_on_Si": 0.46, "share_of_its_oxygens_on_Hf": 0.43}}, "Si_O_Si_bridges": 40, "oxygens_on_one_Si": 16, "O_O_bonds": 0}, "structure_from_the_learned_potentials": {"cell_angstrom": [10.5, 10.5, 30.0], "elements": "O O O O Si O O Si Si Si O O Si O O O O Si Si O O O O O Si Si O Si O O O O O Si Si Si O Si Si Si Si O O O O O O Si O O O O O O O O O O Si Si Si O O Si O O Si O O O Si O O O O O Hf O O Hf O O O O Hf O O O O O O O Hf O Hf O Hf O O Hf O O Hf Hf Hf Hf O Hf Hf O O Hf O O Hf O O O O O O Hf Hf O Hf O O O O O Hf Hf Hf O O Hf O Hf O O Hf O O O O O O O O O O Tb Tb O O O Tb O Tb Tb Tb O O O Tb Tb O Tb O O Tb Tb O Tb", "tags": "101101000001100010010001011001010111111110001101100101011110111010010001211112222122122111112211122211121112211212122121211121121212222212211222111111111111111111111111111111", "positions_angstrom": [[2.262, 6.438, 10.267], [8.428, 9.501, 7.253], [1.15, 2.58, 9.544], [3.167, 4.832, 12.187], [6.46, 1.243, 5.776], [8.1, 6.764, 11.293], [7.334, 5.438, 5.493], [0.918, 10.482, 6.291], [5.293, 10.36, 8.021], [8.407, 6.592, 5.952], [3.147, 2.494, 5.86], [0.024, 6.25, 12.514], [7.808, 8.401, 11.147], [2.041, 4.934, 5.83], [6.105, 4.55, 7.743], [6.341, 0.931, 7.369], [5.228, 0.124, 9.598], [0.314, 2.493, 8.103], [7.405, 8.448, 7.948], [1.799, 9.811, 10.019], [0.814, 1.424, 7.013], [8.409, 8.034, 5.121], [5.873, 8.886, 7.56], [4.634, 5.23, 9.932], [0.693, 5.272, 6.697], [5.892, 1.434, 10.362], [7.489, 1.195, 10.092], [3.574, 0.929, 5.905], [9.287, 2.164, 8.496], [5.321, 2.754, 9.551], [3.861, 0.274, 7.38], [4.832, 8.628, 13.869], [2.281, 0.068, 5.393], [0.547, 9.39, 9.083], [3.566, 5.809, 11.022], [6.856, 8.594, 17.102], [2.464, 6.959, 14.672], [0.853, 6.454, 9.48], [9.036, 1.212, 9.798], [0.492, 5.569, 17.036], [2.185, 10.122, 11.559], [7.872, 6.982, 7.444], [10.147, 10.115, 5.342], [5.003, 0.852, 5.106], [8.926, 9.131, 11.994], [0.144, 7.906, 9.556], [0.218, 3.897, 7.362], [9.409, 5.694, 11.47], [5.68, 1.415, 11.926], [9.927, 5.966, 5.926], [1.153, 6.205, 7.925], [6.336, 8.797, 11.859], [7.592, 0.254, 5.116], [1.368, 9.601, 12.829], [3.555, 4.084, 7.87], [8.52, 4.474, 12.035], [4.462, 7.028, 11.686], [0.018, 5.775, 15.485], [0.863, 2.347, 11.168], [6.264, 4.364, 6.112], [4.759, 8.497, 12.231], [9.802, 10.344, 9.413], [10.21, 5.446, 10.069], [4.898, 4.13, 8.784], [9.813, 1.733, 11.162], [6.743, 2.852, 5.662], [3.355, 4.049, 6.244], [2.034, 1.285, 11.712], [0.94, 9.397, 7.495], [4.732, 4.597, 5.556], [8.635, 9.6, 5.644], [7.565, 8.587, 9.551], [4.45, 9.565, 23.078], [6.198, 7.282, 16.368], [4.762, 3.925, 17.183], [5.985, 8.939, 18.494], [9.372, 4.176, 19.518], [7.219, 0.819, 24.838], [1.921, 9.564, 22.872], [0.679, 2.566, 24.46], [7.219, 7.822, 24.849], [8.454, 9.658, 19.343], [7.218, 4.314, 24.844], [4.776, 4.32, 24.886], [4.291, 7.24, 15.304], [4.775, 7.814, 24.889], [4.454, 2.568, 23.073], [8.342, 7.843, 21.199], [8.328, 0.806, 21.281], [7.93, 4.302, 21.165], [0.284, 2.644, 19.284], [0.418, 4.623, 20.74], [5.924, 2.566, 24.467], [9.697, 9.565, 23.081], [4.104, 4.343, 18.917], [5.858, 0.598, 20.604], [6.924, 2.375, 20.817], [4.777, 0.818, 24.889], [7.17, 6.074, 22.889], [5.922, 9.565, 24.47], [9.66, 4.654, 17.558], [3.102, 7.82, 21.201], [9.662, 0.824, 19.47], [0.674, 6.066, 24.463], [1.741, 2.586, 20.736], [1.742, 9.505, 20.69], [3.165, 9.484, 19.216], [3.336, 7.816, 23.358], [5.918, 6.067, 24.47], [8.554, 6.096, 19.418], [0.61, 0.748, 20.917], [8.583, 7.818, 23.371], [3.015, 4.285, 21.185], [7.168, 9.567, 22.885], [7.03, 6.237, 20.755], [4.453, 6.068, 23.07], [10.031, 4.32, 24.891], [8.227, 2.476, 19.316], [1.972, 7.819, 24.836], [5.331, 3.01, 19.849], [9.699, 6.07, 23.077], [1.825, 6.092, 20.813], [7.035, 9.503, 20.75], [2.834, 2.594, 18.994], [3.339, 4.317, 23.355], [3.088, 0.908, 21.139], [2.551, 3.35, 14.899], [1.926, 2.568, 22.872], [3.652, 7.88, 17.163], [1.972, 4.313, 24.829], [4.344, 7.722, 19.226], [3.341, 0.816, 23.355], [8.587, 4.318, 23.37], [10.032, 0.818, 24.889], [9.701, 2.57, 23.077], [0.677, 9.564, 24.462], [3.017, 6.132, 19.207], [8.589, 0.817, 23.367], [1.972, 0.814, 24.826], [0.567, 7.706, 20.666], [9.569, 7.928, 19.181], [1.923, 6.072, 22.876], [10.03, 7.814, 24.893], [7.174, 2.572, 22.883], [0.448, 7.005, 17.86], [0.712, 3.403, 12.368], [7.575, 4.296, 14.654], [3.744, 9.642, 11.731], [0.064, 1.988, 14.98], [7.961, 1.18, 14.089], [1.742, 4.629, 17.338], [4.717, 3.515, 15.132], [10.2, 8.178, 13.562], [8.205, 7.062, 14.182], [5.552, 5.828, 19.429], [8.361, 7.96, 17.428], [6.916, 5.744, 13.142], [6.985, 9.877, 16.113], [8.21, 5.993, 16.025], [9.08, 0.263, 15.753], [1.659, 9.047, 17.015], [2.218, 0.62, 16.481], [5.773, 7.924, 20.838], [5.048, 5.604, 14.436], [1.091, 2.479, 17.039], [4.248, 0.94, 19.238], [4.48, 1.413, 14.547], [1.682, 5.082, 13.762], [0.051, 9.208, 15.472], [9.84, 1.107, 17.52], [9.093, 2.888, 13.528], [2.235, 1.266, 14.324], [0.482, 9.565, 18.949], [6.074, 0.272, 13.759]]}, "structure_after_r2SCAN": {"cell_angstrom": [10.5, 10.5, 30.0], "elements": "O O O O Si O O Si Si Si O O Si O O O O Si Si O O O O O Si Si O Si O O O O O Si Si Si O Si Si Si Si O O O O O O Si O O O O O O O O O O Si Si Si O O Si O O Si O O O Si O O O O O Hf O O Hf O O O O Hf O O O O O O O Hf O Hf O Hf O O Hf O O Hf Hf Hf Hf O Hf Hf O O Hf O O Hf O O O O O O Hf Hf O Hf O O O O O Hf Hf Hf O O Hf O Hf O O Hf O O O O O O O O O O Tb Tb O O O Tb O Tb Tb Tb O O O Tb Tb O Tb O O Tb Tb O Tb", "tags": "101101000001100010010001011001010111111110001101100101011110111010010001211112222122122111112211122211121112211212122121211121121212222212211222111111111111111111111111111111", "positions_angstrom": [[2.101, 6.218, 10.34], [8.428, 9.501, 7.253], [1.184, 2.581, 9.489], [3.214, 4.739, 12.232], [6.46, 1.243, 5.776], [7.815, 6.649, 11.038], [7.334, 5.438, 5.493], [0.918, 10.482, 6.291], [5.293, 10.36, 8.021], [8.407, 6.592, 5.952], [3.147, 2.494, 5.86], [-0.34, 6.087, 12.376], [7.715, 8.305, 11.122], [2.041, 4.934, 5.83], [6.105, 4.55, 7.743], [6.341, 0.931, 7.369], [5.23, 0.144, 9.594], [0.314, 2.493, 8.103], [7.405, 8.448, 7.948], [1.798, 9.945, 9.906], [0.814, 1.424, 7.013], [8.409, 8.034, 5.121], [5.873, 8.886, 7.56], [4.615, 5.179, 9.981], [0.693, 5.272, 6.697], [5.871, 1.473, 10.324], [7.478, 1.208, 10.14], [3.574, 0.929, 5.905], [9.287, 2.164, 8.496], [5.327, 2.744, 9.46], [3.861, 0.274, 7.38], [4.608, 8.613, 13.668], [2.281, 0.068, 5.393], [0.534, 9.397, 9.062], [3.474, 5.716, 11.016], [6.38, 8.798, 16.711], [2.091, 7.077, 14.109], [0.749, 6.406, 9.458], [9.008, 1.169, 9.753], [-0.083, 5.996, 16.568], [2.224, 10.23, 11.425], [7.872, 6.982, 7.444], [10.147, 10.115, 5.342], [5.003, 0.852, 5.106], [8.903, 8.891, 11.992], [0.221, 7.921, 9.615], [0.218, 3.897, 7.362], [9.103, 5.596, 11.249], [5.546, 1.677, 11.862], [9.927, 5.966, 5.926], [1.153, 6.205, 7.925], [6.231, 8.842, 11.7], [7.592, 0.254, 5.116], [1.398, 9.643, 12.653], [3.555, 4.084, 7.87], [8.212, 4.309, 11.618], [4.349, 7.0, 11.583], [-0.606, 6.536, 15.122], [0.832, 2.354, 11.072], [6.264, 4.364, 6.112], [4.687, 8.486, 12.05], [9.746, 10.292, 9.373], [10.003, 5.46, 9.884], [4.898, 4.13, 8.784], [9.834, 1.635, 11.106], [6.743, 2.852, 5.662], [3.355, 4.049, 6.244], [2.022, 1.362, 11.676], [0.94, 9.397, 7.495], [4.732, 4.597, 5.556], [8.635, 9.6, 5.644], [7.576, 8.641, 9.531], [3.68, 9.903, 22.527], [5.758, 7.439, 16.063], [4.111, 3.408, 17.143], [5.547, 8.999, 18.139], [8.631, 4.538, 18.941], [6.448, 1.156, 24.287], [1.151, 9.901, 22.321], [-0.092, 2.903, 23.909], [6.448, 8.159, 24.299], [7.803, 9.989, 18.833], [6.448, 4.652, 24.293], [4.005, 4.657, 24.336], [3.887, 7.262, 14.986], [4.005, 8.151, 24.338], [3.684, 2.905, 22.522], [7.63, 8.161, 20.62], [7.535, 1.121, 20.741], [7.229, 4.646, 20.616], [-0.485, 3.002, 18.864], [-0.411, 5.11, 20.168], [5.153, 2.904, 23.916], [8.927, 9.902, 22.53], [3.402, 4.605, 18.623], [5.202, 0.946, 19.642], [6.183, 2.684, 20.261], [4.006, 1.156, 24.338], [6.4, 6.412, 22.338], [5.152, 9.903, 23.919], [9.18, 4.928, 16.995], [2.378, 8.153, 20.679], [8.921, 1.19, 18.963], [-0.097, 6.404, 23.912], [0.989, 2.856, 20.254], [1.096, 9.898, 20.18], [2.586, 9.764, 18.718], [2.565, 8.153, 22.807], [5.148, 6.404, 23.919], [7.789, 6.442, 18.755], [-0.161, 1.07, 20.432], [7.812, 8.155, 22.82], [2.215, 4.632, 20.637], [6.398, 9.905, 22.334], [6.343, 6.555, 20.206], [3.682, 6.405, 22.519], [9.261, 4.657, 24.34], [7.463, 2.838, 18.742], [1.202, 8.156, 24.285], [4.477, 3.468, 19.777], [8.928, 6.407, 22.526], [1.042, 6.473, 20.257], [6.269, 9.84, 20.131], [1.996, 3.019, 18.525], [2.568, 4.654, 22.804], [2.333, 1.226, 20.555], [2.086, 3.269, 14.744], [1.155, 2.906, 22.321], [3.191, 8.029, 16.741], [1.202, 4.65, 24.278], [3.714, 7.975, 18.829], [2.57, 1.154, 22.804], [7.816, 4.656, 22.819], [9.262, 1.155, 24.338], [8.931, 2.907, 22.526], [-0.093, 9.901, 23.911], [2.35, 6.426, 18.736], [7.819, 1.155, 22.816], [1.202, 1.151, 24.275], [-0.156, 8.127, 20.266], [8.904, 8.26, 18.773], [1.152, 6.41, 22.325], [9.259, 8.152, 24.343], [6.404, 2.909, 22.332], [-0.071, 7.242, 17.655], [0.576, 3.509, 12.114], [7.213, 4.157, 14.251], [3.764, 9.716, 11.556], [-0.315, 1.996, 14.63], [7.688, 0.99, 13.747], [1.223, 5.078, 16.55], [4.221, 3.353, 15.003], [10.435, 8.083, 13.417], [7.298, 6.887, 13.624], [4.871, 6.112, 18.902], [7.995, 8.408, 16.819], [6.353, 5.361, 12.622], [6.364, 10.098, 15.762], [7.53, 6.059, 15.489], [8.678, 0.153, 15.459], [1.28, 9.251, 16.856], [1.861, 0.925, 16.533], [5.056, 8.211, 20.44], [4.667, 5.502, 14.5], [0.522, 2.844, 16.6], [3.448, 1.396, 18.307], [3.977, 1.26, 14.423], [1.421, 5.0, 13.537], [0.098, 9.606, 15.063], [9.202, 1.452, 17.039], [8.704, 2.756, 13.173], [1.718, 1.026, 14.235], [-0.161, 9.893, 18.48], [5.667, 0.27, 13.577]]}, "notes_on_the_results": {"known_limit": "Where our DFT code holds a lanthanide's 4f shell in the core, it uses pslibrary's PAW files with an added f projector. That projector was set by agreement with VASP, so a repeat in VASP isn't wholly independent. "}, "run_times": ["melt and quench of 2 cells with the learned potential PET-MAD, 64 runs (174 atoms): 2,714 to 5,619 s each on 4 vCPUs (AMD EPYC, Intel Xeon).", "r²SCAN relaxation in our DFT code, 128 runs (174 atoms): 144 to 793 s each on 16 vCPUs (AMD EPYC, Intel Xeon).", "HSE06 single point in our DFT code, 4 runs (174 atoms): 538 to 1,112 s each on 16 vCPUs (AMD EPYC, Intel Xeon)."]}